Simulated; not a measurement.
{"formula": "Tl2USnTe4", "space_group": "P2/m", "property": "relaxed structure and formation energy", "method": {"name": "r²SCAN+rVV10", "program": "dft", "known_error": "On compounds of Pa to Cm in our tests, with or without rVV10, it missed over 50 measured formation enthalpies by 0.07 to 0.08 eV per atom and 147 volumes by 2.2% on average. Its competing phases and elements may have used any of our builds. Put on one zero, their energies agreed within 0.13 meV per atom in nine of ten, but about one magnetic run in fifty ended in another state."}, "notes": ["A learned potential took the relaxation's first steps, and DFT finished it. No distortion of lower symmetry was looked for, except any that an order of spins or orbitals brings, so the crystal may be unstable against one.", "The hull is built from a list of measured and predicted phases of these elements, in the same method. Most of those were relaxed by a learned potential and then loosely by DFT, which in a few left the potential's cell as it was.", "In our tests the cohesive energies of Th to Cm missed by up to 1 eV per atom.", "Without spin–orbit coupling, which lowers free atoms of Tl, Pb, Bi and Po, the cohesive energy is too high.", "A label such as Tl1 counts that element's sites, in the structure's order.", "Our list of phases has no other structure of this formula, so none was compared.", "A partly filled 5f shell has several states in r²SCAN, and a calculation can end in one that is up to 0.1 eV per atom above the lowest, with another gap and another ranking of the magnetic orders.", "The moments on uranium are the spins alone, without the orbital moment, which opposes the spin and is usually as large or larger. The real moments on uranium, and their order, may be quite different, or they may vanish.", "Uranium has no stable isotope, so this crystal is radioactive.", "r²SCAN+rVV10 can choose the wrong magnetic order, or give one to a crystal that really has none."], "caution": "Some of these results are doubtful; see the notes after them.", "structure": {"cell": {"a": 7.868, "b": 4.511, "c": 8.253, "beta": 107.68}, "sites": [["Tl", "1a", 0, 0, 0], ["Tl", "1e", 0.5, 0.5, 0], ["U", "1f", 0, 0.5, 0.5], ["Sn", "1g", 0.5, 0, 0.5], ["Te", "2m", 0.2322, 0, 0.7168], ["Te", "2n", 0.2491, 0.5, 0.283]], "relaxed_in": "r²SCAN+rVV10", "before_relaxation": {"source": "a calculated one from the Alexandria database", "space_group": "P2/m", "cell": {"a": 7.951, "b": 4.52, "c": 8.377, "beta": 107.6}, "sites": [["Tl", "1a", 0, 0, 0], ["Tl", "1e", 0.5, 0.5, 0], ["U", "1f", 0, 0.5, 0.5], ["Sn", "1g", 0.5, 0, 0.5], ["Te", "2m", 0.228, 0, 0.7122], ["Te", "2n", 0.2477, 0.5, 0.2856]]}}, "values": {"formation_energy_eV_per_atom": -0.593, "energy_above_hull_meV_per_atom": 2, "cohesive_energy_eV_per_atom": 3.62, "band_gap_eV": 0.25, "gap_is_direct": false, "least_direct_gap_eV": 0.44, "density_g_per_cm3": 7.59, "volume_Å3_per_atom": 34.88, "magnetic_order": "antiferromagnetic", "kind_of_order_is_decided_in_this_method": true, "net_moment_μB_per_formula_unit": 0.0, "dimensions_of_bonding": 3, "is_polar": false, "nearest_neighbours_Å": {"U–Te": 3.03, "Sn–Te": 3.15, "Tl–Te": 3.38}, "neighbours": {"Tl1": "6 Te (2 at 3.38 and 4 at 3.41 Å) [TlTe₆ octahedron, angles 81 to 99°]", "Tl2": "6 Te (4 at 3.46 and 2 at 3.49 Å) [TlTe₆ octahedron, angles 81 to 99°]", "U": "6 Te (2 at 3.03 and 4 at 3.11 Å) [UTe₆ octahedron, angles 87 to 93°]", "Sn": "6 Te (2 at 3.15 and 4 at 3.17 Å) [SnTe₆ octahedron, angles 85 to 95°]", "Te1": "2 U at 3.11 Å, 1 Sn at 3.15 Å and 3 Tl (1 at 3.38 and 2 at 3.46 Å)", "Te2": "1 U at 3.03 Å, 2 Sn at 3.17 Å and 3 Tl (2 at 3.41 and 1 at 3.49 Å)"}, "lowest_mixture_of_other_formulas": [{"formula": "Tl2UTe3", "space_group": "C2/m", "share_of_atoms": 0.75, "formation_energy_eV_per_atom": -0.7, "structure_is_from": "Alexandria"}, {"formula": "SnTe", "space_group": "Fm-3m", "share_of_atoms": 0.25, "formation_energy_eV_per_atom": -0.283, "structure_is_from": "the Materials Project"}], "energy_above_that_mixture_meV_per_atom": 2}, "notes_on_the_results": {"notes": ["Through its 6 Te, Tl1 shares edges with 6 Tl, 4 U and 2 Sn, and corners with 6 Sn. Through its 6 Te, Tl2 shares edges with 6 Tl, 2 U and 4 Sn, and corners with 6 U. Through its 6 Te, U shares edges with 6 Tl, 2 U and 4 Sn, and corners with 6 Tl. Through its 6 Te, Sn shares edges with 6 Tl, 4 U and 2 Sn, and corners with 6 Tl.", "The formation energy is relative to hcp Tl, α-U, grey Sn and trigonal Te.", "Its gap is called direct or indirect in the zone of the magnetic cell, which is twice as large as the crystal's primitive cell and folds its bands. The calculation leaves out spin–orbit coupling, which may narrow or close its gap. In our tests on 202 insulators with thallium, it took 0.15 eV off the gap in the median, and up to 1.0.", "Its bands and formation energy have no values with spin–orbit coupling, since the further runs for that didn't find the crystal's gap again, even without the coupling. Those runs have no gap, with the coupling or without it.", "In r²SCAN+rVV10, a gap as narrow as this crystal's is often half the real one, or less."]}, "run_times": {"relaxation_and_ground_state": ["The learned potential PET-OMat, first guess at the structure, which DFT may not use (8 atoms): 7 s on 4 vCPUs (AMD EPYC).", "r²SCAN+rVV10 single point, 2 runs (8 atoms): 13 s (32 k-points, spin-polarised) and 27 s (120 k-points, light settings) on 4 vCPUs.", "r²SCAN+rVV10 single point, 6 runs (16 atoms, spin-polarised, light settings): from 16 s (64 k-points) to 37 s (70 k-points) on 16 vCPUs, summing to 2.4 min.", "r²SCAN+rVV10 relaxation, with its SCF unconverged (8 atoms, 72 k-points, spin-polarised, 5 steps): 7.9 min on 16 vCPUs (Intel Xeon).", "r²SCAN+rVV10 relaxation, 6 runs (spin-polarised): from 2.1 min (16 atoms, 64 k-points, 4 steps) to 10 min (8 atoms, 72 k-points, 7 steps) on 16 vCPUs, summing to 39 min.", "r²SCAN+rVV10 relaxation, 2 runs (16 atoms, spin-polarised, 4 steps): 9.7 min (64 k-points) and 9.9 min (180 k-points) on 32 vCPUs (Intel Xeon).", "r²SCAN+rVV10 single point, 9 runs (spin-polarised): from 13 s (8 atoms, 128 k-points, light settings) to 11 min (16 atoms, 180 k-points) on 16 vCPUs, summing to 28 min.", "r²SCAN+rVV10 single point with band energies, 3 runs (16 atoms, spin-polarised): from 98 s (24 k-points, bands at 11 k-points) to 13 min (180 k-points, bands at 50 k-points) on 16 vCPUs, summing to 20 min.", "r²SCAN+rVV10+SOC single point with band energies (16 atoms, 24 k-points, bands at 11 k-points): 2.0 min on 16 vCPUs (AMD EPYC).", "Together these used 37 vCPU-hours."]}}